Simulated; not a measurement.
{"material": "amorphous Zr₃₆Ti₃₄Al₃₀ oxide", "family": "amorphous high-κ oxides", "design": {"base": "Zr", "second": "Ti", "second_percent": 34, "third": "Al", "third_percent": 30, "fourth": null, "fourth_percent": 0, "nitrogen": 0}, "nominal_atomic_percent": {"Al": 10.53, "O": 64.91, "Ti": 11.93, "Zr": 12.63}, "method": "One cell of this glass, which learned potentials quenched from the melt and DFT then relaxed. One cell's values scatter about the glass's. Springs kept the hot anions from pairing. So fast a quench leaves more disorder than a real glass has, and the composition may really crystallise or unmix. VASP then calculated the cells in r²SCAN+rVV10 at one k-point, without spin. A cell counts as relaxed if no force is over 0.15 eV/Å. A learned potential proposes how the ions follow a strain or a field, and directions in which it slides are pinned. That can leave one cell's modulus a fifth too high. The moduli are Voigt's averages, an upper bound. Neighbours are counted within 1.32 times the cation's usual distance to its three nearest anions, and their means are over the cations. The mean bond length averages each kind of bond's median. The formation energy is from the elements' crystals and molecules, whose runs had their own cutoff and k-meshes, with no correction. The electrons' responses are plain r²SCAN's. The spectrum is of independent electrons on a finer mesh, with the empty bands raised by HSE06's shift. Tauc's line is fitted where α is 30,000 to 200,000 per cm, and no gap is given where it ends well below the cells' lowest transitions. The index is at 633 nm, from ε∞ in a finite field, with that spectrum's dispersion.", "check_against_measurements": {"summary": "Against measurements on dense films and bulk glasses of oxides and oxynitrides, this method's mean error, and its root-mean-square error in a change, were: density 1% low and 5% (45 cases); Young's modulus 18% low and 21% (29 cases); index 1% high and 3% (34 cases); dielectric constant κ 3% low and 37% (76 cases); Tauc gap 13% low and 23% (31 cases, and 1 with no value). Over amorphous materials of all sorts, they were 1% high and 2% for 50 bond lengths, and 1% high and 13% for 53 coordination numbers. No formation energy or thermal conductivity was compared.", "properties": {"density": {"bar": "met", "least_change_taken_as_resolved": "12%"}, "Young's modulus": {"bar": "missed, with an error in a change of 21% (23% among films), against a bar of 11% and 64% for predicting no change", "least_change_taken_as_resolved": "26%"}, "refractive index": {"bar": "missed, with an error in a change of 4.1% among films, against a bar of 3.5% and 19% for predicting no change", "least_change_taken_as_resolved": "7%"}, "dielectric constant κ": {"bar": "missed, with an error in a change of 37% (45% among films), against a bar of 15% and 90% for predicting no change", "least_change_taken_as_resolved": "57%"}, "Tauc gap": {"bar": "missed, with an error in a change of 23%, against a bar of 9% and 39% for predicting no change", "least_change_taken_as_resolved": "26%"}, "mean bond length": {"bar": "missed, with an error in a change of 2.7% among films, against a bar of 2% and 22% for predicting no change", "least_change_taken_as_resolved": "4%"}, "mean coordination number": {"bar": "missed, with an error in a change of 13% (15% among films), against a bar of 10% and 69% for predicting no change", "least_change_taken_as_resolved": "17%"}}}, "known_limit": "In the comparison with measurements, five of nine films with much La or Zr had a calculated κ of 1.6 to 1.8 times the measured one, though two of LaLuO₃ had a third too little. So a rise in κ that comes from adding either may not be real.", "atoms_in_the_cell": {"Al": 10, "O": 63, "Ti": 12, "Zr": 12}, "density_g_per_cm3": 4.377, "youngs_modulus_gpa": 138.95, "mean_coordination": 5.676, "mean_bond_length_angstrom": 1.993, "formation_energy_ev_per_atom": -3.422, "static_dielectric_constant": 19.509, "refractive_index": 2.13, "tauc_gap_ev": 4.552, "bulk_modulus_gpa": 93.097, "shear_modulus_gpa": 55.524, "electronic_dielectric_constant": 4.359, "hse06_gap_between_levels_at_gamma_ev": 4.76, "failures": [], "structure_from_the_learned_potential": {"cubic_cell_side_angstrom": 10.366, "positions_angstrom": {"Al": [[5.711, 4.704, 4.361], [9.465, 10.024, 9.556], [0.375, 0.908, 2.768], [1.218, 7.616, 2.205], [3.639, 7.123, 4.106], [6.716, 8.289, 9.292], [1.849, 9.857, 5.012], [4.753, 0.511, 9.685], [2.861, 0.004, 2.042], [0.088, 3.733, 4.058]], "O": [[8.02, 6.111, 2.215], [3.757, 2.668, 6.846], [10.043, 8.429, 8.728], [5.922, 8.887, 5.705], [7.388, 2.443, 1.319], [10.211, 9.186, 0.724], [6.605, 3.557, 3.356], [4.105, 3.709, 4.59], [8.207, 3.05, 5.492], [1.423, 9.993, 3.346], [2.252, 5.26, 6.705], [0.47, 10.179, 6.13], [4.209, 2.916, 1.907], [3.274, 1.2, 9.088], [8.847, 0.331, 7.92], [2.429, 6.824, 8.928], [5.552, 7.509, 0.205], [0.118, 5.481, 8.689], [9.116, 3.578, 2.86], [1.335, 3.61, 10.213], [6.087, 5.059, 0.953], [4.69, 5.739, 3.247], [2.241, 6.549, 3.181], [2.704, 0.74, 5.888], [4.307, 6.528, 5.753], [9.904, 7.888, 2.881], [2.587, 9.105, 7.939], [10.219, 1.834, 4.194], [3.823, 0.552, 3.57], [4.61, 8.205, 3.075], [5.56, 1.062, 5.455], [6.466, 0.833, 2.921], [7.583, 8.529, 7.583], [9.523, 1.486, 10.191], [0.448, 3.507, 5.831], [1.518, 3.735, 3.108], [9.056, 0.436, 2.47], [8.325, 5.638, 7.078], [1.026, 0.053, 9.318], [6.856, 4.423, 8.861], [2.79, 8.408, 5.123], [7.905, 6.869, 9.703], [9.901, 5.482, 4.533], [8.192, 0.511, 5.44], [7.837, 9.475, 0.009], [8.705, 4.213, 0.153], [3.276, 5.346, 0.647], [0.899, 6.682, 0.679], [4.407, 0.27, 1.056], [5.691, 9.788, 8.698], [8.978, 3.237, 7.949], [6.874, 6.157, 4.425], [0.945, 1.963, 7.93], [2.354, 8.778, 1.295], [8.497, 7.777, 5.372], [7.164, 8.547, 2.745], [0.685, 7.309, 6.477], [4.232, 4.769, 8.515], [6.753, 2.06, 7.676], [1.541, 1.225, 1.431], [5.897, 4.62, 6.207], [5.806, 1.866, 10.048], [5.747, 6.916, 8.192]], "Ti": [[4.009, 1.876, 5.125], [0.96, 1.89, 10.05], [7.363, 3.68, 6.978], [8.625, 5.445, 9.065], [2.228, 0.648, 7.781], [5.536, 1.843, 1.569], [8.693, 9.171, 1.724], [8.771, 6.734, 3.878], [5.459, 5.622, 9.558], [7.766, 4.31, 1.776], [3.938, 4.412, 6.739], [1.755, 5.433, 10.016]], "Zr": [[9.795, 1.771, 6.448], [7.768, 2.489, 9.631], [6.018, 6.92, 2.034], [3.14, 4.512, 2.494], [8.01, 1.954, 3.691], [9.562, 8.753, 6.829], [6.626, 7.01, 6.321], [0.141, 5.29, 6.67], [6.809, 0.092, 6.954], [5.573, 9.733, 3.91], [2.73, 7.324, 6.915], [1.493, 8.46, 9.784]]}}, "structure_relaxed_by_dft": {"cubic_cell_side_angstrom": 10.379, "positions_angstrom": {"Al": [[5.727, 4.719, 4.363], [9.477, 10.035, 9.566], [0.37, 0.894, 2.772], [1.213, 7.614, 2.224], [3.642, 7.14, 4.124], [6.715, 8.313, 9.293], [1.86, 9.872, 5.034], [4.742, 0.497, 9.695], [2.854, 10.374, 2.054], [0.085, 3.733, 4.06]], "O": [[8.02, 6.121, 2.222], [3.794, 2.683, 6.84], [10.056, 8.43, 8.748], [5.951, 8.894, 5.692], [7.389, 2.462, 1.317], [10.222, 9.208, 0.728], [6.638, 3.596, 3.354], [4.134, 3.705, 4.57], [8.215, 3.051, 5.489], [1.416, 10.0, 3.369], [2.267, 5.264, 6.725], [0.475, 10.188, 6.143], [4.215, 2.929, 1.865], [3.274, 1.225, 9.106], [8.863, 0.326, 7.928], [2.399, 6.813, 8.954], [5.567, 7.537, 0.207], [0.103, 5.478, 8.689], [9.138, 3.58, 2.851], [1.298, 3.606, 10.22], [6.095, 5.085, 0.941], [4.702, 5.758, 3.255], [2.236, 6.562, 3.211], [2.716, 0.74, 5.921], [4.314, 6.523, 5.763], [9.905, 7.896, 2.872], [2.615, 9.112, 7.987], [10.229, 1.835, 4.194], [3.817, 0.551, 3.573], [4.609, 8.217, 3.084], [5.551, 1.042, 5.462], [6.456, 0.863, 2.924], [7.598, 8.54, 7.596], [9.528, 1.474, 10.2], [0.44, 3.515, 5.833], [1.523, 3.737, 3.118], [9.06, 0.437, 2.471], [8.347, 5.637, 7.088], [1.017, 0.048, 9.325], [6.876, 4.42, 8.852], [2.81, 8.426, 5.157], [7.862, 6.853, 9.703], [9.915, 5.488, 4.53], [8.204, 0.519, 5.452], [7.854, 9.47, 10.372], [8.706, 4.211, 0.143], [3.22, 5.342, 0.679], [0.867, 6.695, 0.697], [4.388, 0.264, 1.051], [5.688, 9.799, 8.698], [8.989, 3.232, 7.954], [6.888, 6.176, 4.433], [0.952, 1.963, 7.939], [2.343, 8.78, 1.317], [8.528, 7.787, 5.377], [7.167, 8.577, 2.739], [0.705, 7.324, 6.496], [4.271, 4.806, 8.527], [6.773, 2.058, 7.668], [1.535, 1.209, 1.437], [5.917, 4.627, 6.2], [5.834, 1.818, 10.052], [5.74, 6.961, 8.188]], "Ti": [[4.013, 1.877, 5.131], [0.961, 1.886, 10.059], [7.38, 3.682, 6.976], [8.641, 5.444, 9.071], [2.227, 0.641, 7.806], [5.54, 1.846, 1.554], [8.706, 9.18, 1.724], [8.781, 6.741, 3.884], [5.533, 5.649, 9.552], [7.781, 4.318, 1.78], [3.962, 4.434, 6.763], [1.722, 5.439, 10.053]], "Zr": [[9.809, 1.772, 6.456], [7.787, 2.479, 9.635], [6.019, 6.939, 2.037], [3.156, 4.51, 2.521], [8.023, 1.967, 3.684], [9.579, 8.759, 6.843], [6.647, 7.026, 6.323], [0.158, 5.311, 6.664], [6.818, 0.092, 6.955], [5.583, 9.75, 3.903], [2.755, 7.337, 6.953], [1.484, 8.467, 9.812]]}}, "run_times": ["melt and quench on the learned potential PET-MAD-S 1.6 (with VASP's single points, to correct its pressure), 6 runs (97 to 102 atoms): 6,316 to 7,103 s each on 4 vCPUs (AMD EPYC).", "r²SCAN+rVV10 relaxation in VASP, 6 runs (97 to 102 atoms): 809 to 8,563 s each on 16 vCPUs (AMD EPYC, Intel Xeon).", "r²SCAN response to a field in VASP, 4 runs (97 to 102 atoms): 1,272 to 2,049 s each on 16 vCPUs (AMD EPYC, Intel Xeon).", "r²SCAN+rVV10 force constants in VASP, 4 runs (97 to 102 atoms): 772 to 1,734 s each on 16 vCPUs (AMD EPYC, Intel Xeon).", "r²SCAN+rVV10 elastic constants in VASP, 6 runs (97 to 102 atoms): 920 to 2,873 s each on 16 vCPUs (AMD EPYC, Intel Xeon).", "HSE06 levels in VASP, 4 runs (97 to 102 atoms): 219 to 327 s each on 16 vCPUs (AMD EPYC, Intel Xeon).", "r²SCAN optical spectrum in VASP, 4 runs (97 to 102 atoms): 715 to 905 s each on 16 vCPUs (AMD EPYC)."]}